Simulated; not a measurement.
{"formula": "Nb2AuC", "space_group": "R-3m", "property": "plasma frequency and Fermi velocity", "method": {"name": "r²SCAN", "program": "The DFT code and BoltzTraP2 26.3.1", "known_error": "In our tests on 28 metals, its plasma frequencies missed the measured ones by 13% in the median and were mostly too high, most of all in the magnets Fe and FeSn, at 1.7 and 2.6 times the measured."}, "notes": ["BoltzTraP2 interpolated the bands from 391 irreducible k-points. The sums over the Fermi surface are at 300 K, without spin–orbit coupling. The plasma frequency is Drude's, unscreened. All electrons are taken to have one mean free path λ, which isn't calculated. Correlations that make electrons heavier are left out."], "structure": {"cell": {"a": 3.165, "c": 20.787}, "sites": [["Nb", "6c", 0, 0, 0.2234], ["Au", "3a", 0, 0, 0], ["C", "3b", 0, 0, 0.5]], "relaxed_in": "r²SCAN", "starting_structure": "a calculated one from the Open Quantum Materials Database"}, "values": {"plasma_frequency_eV": 4.95, "rms_fermi_velocity_1e5_m_per_s": 5.19, "resistivity_times_mean_free_path_1e-16_ohm_m2": 11.2, "lowest_plasma_frequency_eV": 4.18, "highest_plasma_frequency_eV": 5.29, "resistivity_times_mean_free_path_along_best_axis_1e-16_ohm_m2": 9.46, "resistivity_times_mean_free_path_along_worst_axis_1e-16_ohm_m2": 17.4}, "ground_state": {"method": "r²SCAN", "program": "dft", "energy_above_hull_meV_per_atom": 0, "magnetic_order": "none"}, "notes_on_the_results": {"notes": ["The plasma frequency is 5.29 eV in the ab plane and 4.18 along c, with a root mean square of 4.95. On their own k-mesh, these sums have 0.52 states per eV and atom at the Fermi level.", "The resistivity times λ is 9.46 × 10⁻¹⁶ Ω m² in the ab plane and 17.4 along c, with a harmonic mean of 11.2."]}, "run_times": {"this_property": ["r²SCAN single point with band energies, 3 runs (4 atoms, 800 k-points): from 9 s (bands at 144 k-points) to 11 s (bands at 320 k-points) on 4 vCPUs (AMD EPYC), summing to 31 s.", "BoltzTraP2, band interpolation and Boltzmann transport, 2 runs (4 atoms, 3 bands): 5 s (144 irreducible k-points) and 6 s (391 irreducible k-points) on 4 vCPUs (Intel Xeon).", "Together these used 2.8 vCPU-minutes."]}}